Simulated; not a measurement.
{"formula": "Sr2BiIn3O8", "space_group": "R3m", "property": "band gap", "method": {"name": "HSE06, without phonons or spin–orbit coupling, but for the values that name the coupling", "program": "dft", "known_error": "In our tests on 56 compounds of Tl, Pb or Bi, HSE06 without spin–orbit coupling missed the measured gap by 0.5 eV on average, and was usually too wide."}, "notes": ["The change that spin–orbit coupling makes to the gap is from HSE06 made self-consistent with it.", "In our tests on 16 gaps under 4 eV, HSE06 with the coupling was 0.2 eV narrower than measured on average, and it can be 1 eV narrower in an ionic crystal.", "Coordinates of k are in the reciprocal axes of the conventional cell."], "structure": {"cell": {"a": 6.616, "c": 17.718}, "sites": [["Sr", "3a", 0, 0, 0], ["Sr", "3a", 0, 0, 0.3737], ["Bi", "3a", 0, 0, 0.6177], ["In", "9b", 0.1705, 0.8295, 0.8306], ["O", "3a", 0, 0, 0.232], ["O", "3a", 0, 0, 0.7783], ["O", "9b", 0.1505, 0.8495, 0.0975], ["O", "9b", 0.1705, 0.8295, 0.569]], "relaxed_in": "r²SCAN", "starting_structure": "a calculated one from the Alexandria database"}, "values": {"band_gap_eV": 3.52, "gap_type": "direct", "valence_top_at": "zone-boundary point k = (0, 0, 1.5)", "conduction_bottom_at": "zone-boundary point k = (0, 0, 1.5)", "least_direct_gap_eV": 3.52, "band_gap_with_spin_orbit_eV": 3.24, "least_direct_gap_with_spin_orbit_eV": 3.24}, "ground_state": {"method": "r²SCAN", "program": "dft", "energy_above_hull_meV_per_atom": 97, "band_gap_eV": 2.84, "band_gap_with_spin_orbit_eV": 2.57, "magnetic_order": "none"}, "notes_on_the_results": {"notes": ["The valence bands are as high at a point near k = (0.11, 0.06, 1.49), to within 0.01 eV."]}, "run_times": {"this_property": ["HSE06 single point with band energies, 2 runs (14 atoms): 20 s (16 k-points, bands at 4 k-points) and 35 s (50 k-points, bands at 3 k-points) on 16 vCPUs (AMD EPYC).", "HSE06+SOC single point with band energies (14 atoms, 16 k-points, bands at 4 k-points): 3.2 min on 16 vCPUs (AMD EPYC).", "Together these used 65 vCPU-minutes."]}}